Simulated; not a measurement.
{"formula": "C10H20N2O8", "space_group": "Pc", "property": "spin–orbit splittings at the band edges", "method": {"name": "r²SCAN with spin–orbit coupling", "program": "dft", "known_error": "In our tests on 11 semiconductors with no atom heavier than tellurium, r²SCAN's split-off energies were typically 5% under the measured ones (in Carrier and Wei, arXiv:cond-mat/0403409), while its gaps are usually too narrow, and its spin splittings have had only one test against measurement (Sakano et al., arXiv:1205.3005)."}, "notes": ["The bands, and so the gap, were made self-consistent with spin–orbit coupling, with no atom moved.", "The remaining notes are on the crystal's structure and ground state.", "In a crystal of molecules, the gap in r²SCAN+rVV10 was typically 35 to 45% narrower than by G₀W₀ in our tests."], "structure": {"cell": {"a": 8.987, "b": 6.738, "c": 11.376, "beta": 114.3}, "sites": [["C", "2a", 0, -0.0005, 0], ["C", "2a", 0.049, 0.2806, 0.1567], ["C", "2a", 0.1986, 0.2071, 0.2715], ["C", "2a", 0.393, 0.2636, 0.675], ["C", "2a", 0.4873, 0.1051, 0.6403], ["C", "2a", 0.5599, 0.4769, 0.1359], ["C", "2a", 0.6551, 0.3646, 0.602], ["C", "2a", 0.7704, 0.2197, 0.985], ["C", "2a", 0.8993, 0.1815, 0.4403], ["C", "2a", 0.9275, 0.1193, 0.0792], ["H", "2a", -0.0114, 0.3873, 0.1956], ["H", "2a", 0.004, 0.0955, 0.9241], ["H", "2a", 0.0912, 0.3637, 0.0939], ["H", "2a", 0.1246, 0.0444, 0.5613], ["H", "2a", 0.2273, 0.4426, 0.8757], ["H", "2a", 0.2207, 0.2139, 0.8856], ["H", "2a", 0.2856, 0.3124, 0.591], ["H", "2a", 0.3554, 0.2064, 0.7482], ["H", "2a", 0.4077, 0.0196, 0.0928], ["H", "2a", 0.4309, 0.4555, 0.2536], ["H", "2a", 0.4561, 0.4227, 0.0517], ["H", "2a", 0.4567, 0.2232, 0.4614], ["H", "2a", 0.5903, 0.0502, 0.7255], ["H", "2a", 0.6025, 0.4027, 0.8125], ["H", "2a", 0.6183, 0.0708, 0.5305], ["H", "2a", 0.6393, 0.3523, 0.1829], ["H", "2a", 0.6931, 0.4187, 0.5285], ["H", "2a", 0.7623, 0.3178, 0.6863], ["H", "2a", 0.9185, 0.464, 0.4293], ["H", "2a", 0.9941, 0.0412, 0.7296], ["O", "2a", 0.1954, 0.3361, 0.9184], ["O", "2a", 0.2054, 0.033, 0.3116], ["O", "2a", 0.3119, 0.3342, 0.3243], ["O", "2a", 0.6357, 0.1733, 0.983], ["O", "2a", 0.7509, 0.1814, 0.385], ["O", "2a", 0.7894, 0.3511, 0.9115], ["O", "2a", 0.8875, 0.0065, 0.6619], ["O", "2a", 0.9898, 0.3434, 0.4557], ["N", "2a", 0.4976, 0.4406, 0.7284], ["N", "2a", 0.5527, 0.1853, 0.5494]], "relaxed_in": "r²SCAN+rVV10", "starting_structure": "a measured one from the Crystallography Open Database"}, "values": {"r²SCAN_gap_without_the_coupling_eV": 5.24, "r²SCAN_gap_with_the_coupling_eV": 5.24, "valence_top_at": "Γ", "conduction_bottom_at": "Γ", "valence_spin_splitting_meV": 0, "valence_spin_splitting_coefficient_α_eV_Å": "under 0.05", "conduction_spin_splitting_meV": 0, "conduction_spin_splitting_coefficient_α_eV_Å": "under 0.05"}, "ground_state": {"method": "r²SCAN+rVV10", "program": "dft", "energy_above_hull_meV_per_atom": 127, "magnetic_order": "none"}, "notes_on_the_results": {"notes": ["Without the coupling, neither edge is a threefold level that lies clear of the other bands, so no split-off energy is given.", "Spins at the valence edge: the band's two branches lie within 1 meV of each other. Near Γ they have no splitting that is linear in k, or one with a coefficient under 0.05 eV Å.", "Spins at the conduction edge: the band's two branches lie within 1 meV of each other. Near Γ they have no splitting that is linear in k, or one with a coefficient under 0.05 eV Å."]}, "run_times": {"this_property": ["r²SCAN single point, 2 runs (80 atoms): 20 s (18 k-points) and 26 s (72 k-points) on 16 vCPUs.", "r²SCAN single point with band energies, 2 runs (80 atoms, 18 k-points): 21 s (bands at 11 k-points) and 67 s (bands at 55 k-points) on 16 vCPUs (Intel Xeon).", "r²SCAN+SOC single point with band energies (80 atoms, 18 k-points, with a search for the band edges over many further k-points): 2.1 min on 16 vCPUs (AMD EPYC).", "Together these used 69 vCPU-minutes."]}}